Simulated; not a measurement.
{"formula": "CsHoCoSe3", "space_group": "Cmcm", "property": "band gap", "method": {"name": "HSE06, without phonons or spin–orbit coupling", "program": "our DFT code", "known_error": "In our tests on 44 magnetic insulators of 3d metals, HSE06 missed the measured gap, mostly an edge of absorption, by 0.7 eV on average, and was usually too wide."}, "notes": ["Whether the gap is direct is judged in the zone of the magnetic cell, which is twice as large as the crystal's primitive cell and folds its bands.", "Real 4f levels can lie within the gap, and absorb light below it.", "HSE06 can open a false gap in a magnetic chalcogenide, pnictide or intermetallic compound of V, Cr, Fe, Co or Ni that is really a metal, or make a real gap far too wide: in one of our tests three times the measured one.", "The remaining notes are on the crystal's structure and ground state.", "Ho is calculated as trivalent, with its 4f electrons held in the core, so their moment and levels are left out. Its PAW file is pslibrary's, regenerated with an added f projector that was set by agreement with VASP.", "r²SCAN's large moments can open a gap in a chalcogenide or pnictide of Fe, Co or Ni that is really a metal, as FeSe is, though a real gap may also be over twice as wide.", "r²SCAN+rVV10 can choose the wrong magnetic order, or give one to a crystal that really has none."], "structure": {"cell": {"a": 4.074, "b": 15.809, "c": 10.758}, "sites": [["Cs", "4c", 0, 0.2598, 0.25], ["Ho", "4a", 0, 0, 0], ["Co", "4c", 0, 0.5356, 0.25], ["Se", "4c", 0, 0.9468, 0.25], ["Se", "8f", 0, 0.3824, 0.5618]], "relaxed_in": "r²SCAN+rVV10", "starting_structure": "a calculated one from the Materials Project"}, "values": {"band_gap_eV": 2.16, "gap_type": "indirect", "least_direct_gap_eV": 2.3}, "ground_state": {"method": "r²SCAN+rVV10", "program": "our DFT code", "energy_above_hull_meV_per_atom": 0, "band_gap_eV": 0.98, "magnetic_order_without_4f_moments": "antiferromagnetic"}, "run_times": {"this_property": ["Our DFT code, HSE06 single point with band energies (24 atoms, 12 k-points, bands at 11 k-points, spin-polarised): 20 min on 32 vCPUs (AMD EPYC)."]}}